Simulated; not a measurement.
{"material": "amorphous Sb₂₀As₁₀Se₅₃Te₁₇", "nominal_atomic_percent": {"As": 10.0, "Sb": 20.0, "Se": 53.0, "Te": 17.0}, "how_its_cells_were_made": "A learned potential (a NEP) cooled 6 melts of about 100 atoms (starting temperature 1200 K) at 0.7 K/ps, under 0.3 GPa, and another, PET-MAD, annealed them. VASP, in r²SCAN+rVV10 without spin, then relaxed each glass's atoms and volume at 0 K. The melts were cooled under a load, which was chosen to bring six trial glasses near their measured densities. So fast a quench leaves more disorder than a real glass has, and the composition may really crystallise or unmix.", "cell": "Number 4 of 6. One cell's values scatter about the glass's.", "atoms_in_the_cell": {"As": 10, "Sb": 20, "Se": 53, "Te": 17}, "structure": {"method": "A learned potential's quench, last relaxed in r²SCAN+rVV10 by our DFT code.", "cubic_cell_side_angstrom": 14.533, "positions_angstrom": {"As": [[14.43, 9.86, 5.99], [12.61, 0.96, 7.48], [3.04, 8.06, 12.01], [11.78, 13.47, 10.41], [13.86, 2.33, 4.24], [11.6, 11.44, 14.51], [1.09, 4.89, 12.14], [4.31, 10.83, 13.84], [4.15, 12.72, 11.13], [2.83, 5.64, 4.1]], "Sb": [[8.08, 3.22, 13.4], [3.95, 13.01, 3.0], [5.43, 6.18, 1.76], [8.63, 10.27, 13.11], [11.32, 7.57, 12.04], [0.86, 13.64, 9.17], [6.03, 6.11, 7.31], [6.17, 13.68, 0.04], [13.2, 6.08, 5.3], [9.15, 13.75, 7.57], [7.36, 8.33, 10.02], [4.0, 9.14, 3.71], [9.46, 7.5, 5.79], [4.84, 14.27, 7.43], [0.83, 12.17, 0.54], [0.92, 13.73, 5.07], [5.52, 4.25, 11.04], [13.93, 9.67, 9.77], [3.28, 9.78, 8.53], [7.31, 11.39, 4.62]], "Se": [[12.94, 12.69, 8.43], [5.21, 11.4, 9.42], [7.48, 2.49, 11.02], [8.91, 13.36, 14.29], [6.37, 0.21, 2.84], [3.92, 7.56, 9.84], [10.91, 5.07, 11.07], [8.42, 5.35, 1.95], [3.58, 7.44, 5.65], [7.56, 5.8, 9.57], [9.46, 2.69, 4.87], [6.44, 5.28, 13.21], [4.83, 11.07, 5.42], [8.4, 11.32, 6.98], [1.49, 5.14, 7.53], [9.83, 10.03, 0.9], [13.5, 10.1, 0.63], [3.41, 13.82, 0.46], [0.46, 1.27, 7.72], [6.15, 1.91, 0.12], [4.88, 4.47, 3.65], [7.88, 5.43, 5.68], [1.58, 11.74, 3.49], [6.62, 8.62, 7.44], [3.07, 3.19, 0.33], [11.14, 10.58, 12.22], [5.07, 8.6, 13.25], [14.29, 12.53, 12.64], [1.94, 12.4, 7.16], [3.66, 0.2, 9.79], [13.98, 7.78, 11.46], [11.58, 1.24, 9.62], [6.37, 8.25, 3.11], [3.1, 0.47, 4.44], [13.99, 4.52, 3.33], [6.32, 13.3, 12.0], [6.14, 11.08, 0.87], [2.84, 6.89, 2.0], [10.96, 6.24, 4.06], [12.01, 3.7, 12.6], [7.12, 13.96, 4.96], [10.65, 6.67, 7.99], [9.6, 12.59, 9.87], [11.57, 13.64, 4.88], [3.18, 5.84, 12.92], [0.05, 1.11, 2.36], [1.89, 2.92, 11.04], [1.73, 10.73, 10.44], [7.06, 0.26, 8.69], [2.31, 10.02, 0.34], [8.67, 7.64, 12.75], [0.41, 8.31, 7.78], [2.73, 3.47, 6.34]], "Te": [[12.38, 0.88, 0.36], [14.02, 4.51, 8.98], [11.8, 10.11, 6.15], [10.09, 0.67, 13.0], [12.18, 6.93, 0.19], [10.41, 12.27, 2.97], [8.03, 2.95, 2.67], [4.92, 2.63, 7.41], [0.63, 3.66, 14.43], [11.28, 1.37, 3.68], [0.12, 8.18, 3.94], [14.36, 0.54, 13.01], [12.33, 10.15, 3.35], [10.72, 4.65, 0.28], [3.87, 2.13, 12.6], [10.25, 8.82, 9.3], [12.08, 3.64, 7.22]]}}, "density": {"method": "The volume that VASP's r²SCAN+rVV10 gave after the learned potential's quench.", "known_error": "It was about 4% under the measured density in 32 chalcogenide glasses and films.", "g_per_cm3": 5.16}, "thermal_conductivity": {"method": "Calculated by the harmonic theory of Allen and Feldman, in r²SCAN+rVV10 without spin, by our plane-wave PAW DFT code. That relaxed the cell's atoms again at its volume, to 0.003 eV/Å, and found its force constants by perturbation theory, at 300 eV and Γ. They were interpolated to 4×4×4 wavevectors. The long-ranged forces of the Born charges are left out in this cell, where the filled and empty levels at that k-point, which may be a defect's, lie within 0.5 eV, and the levels there are smeared by 0.05 eV. A mode's diffusivity sums its couplings to the others by the heat flux, and we gave that sum's delta function a Gaussian's standard deviation of 0.32 meV, which is four spacings of the lower half of the modes. The modes have Bose–Einstein statistics, and the structure is frozen at every temperature. Anharmonicity, the long free paths of sound waves, any electrons' heat and a film's interfaces are left out.", "known_error": "It usually reads low, and it failed its check on changes. For about 35 chalcogenide glasses and films at room temperature, it gave a median of about 0.75 of the measured value, and 0.6 to 1.15 for eight in ten. Most bulk selenides read about 0.7, as did Ge₂Sb₂Te₅, the best-measured film, while one laboratory's films and two Te-rich glasses mostly read high. It followed the changes among bulk Ge–Ga–Se glasses, but among like tellurides it did worse than assuming none. Other temperatures are unchecked, and many such glasses soften or crystallise below 600 K.", "at_300_k_w_per_m_k": 0.151, "along_x_y_and_z_at_300_k_w_per_m_k": [0.158, 0.157, 0.138], "by_temperature_w_per_m_k": {"100 K": 0.14, "150 K": 0.147, "200 K": 0.149, "250 K": 0.15, "300 K": 0.151, "400 K": 0.152, "500 K": 0.152, "600 K": 0.152}}, "run_times": ["r²SCAN+rVV10 relaxation, perturbation theory and Allen–Feldman sums in our DFT code (100 atoms): 1,049 s on 16 vCPUs (AMD EPYC)."]}